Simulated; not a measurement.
{"formula": "Ba5Sn3", "space_group": "I4/mcm", "property": "vacancy", "of": {"defect": "Ba vacancy", "site": ["Ba", "4c", 0, 0, 0], "charge": 0}, "method": {"name": "r²SCAN supercell, relaxed in a fixed cell", "program": "dft", "known_error": "In 25 pure metals the vacancy's energy was 0.3 eV from the measured one on average and up to 1.1 eV off; no alloy or metallic compound was checked, and of magnetic compounds only two oxides, whose O vacancies were 0.3 and 0.9 eV too high."}, "notes": ["It is in a supercell of 48 atoms that repeats every 10.7 Å.", "Its cell was run without spin, so no moment was looked for.", "In the compound the chemical potential of Ba is at most its element's, and wherever it is lower, the vacancy costs less by as much.", "An element's sites are numbered in the order in which the structure lists them.", "The values leave out spin–orbit coupling."], "structure": {"cell": {"a": 9.07, "c": 17.177}, "sites": [["Ba", "4c", 0, 0, 0], ["Ba", "16l", 0.1806, 0.6806, 0.1412], ["Sn", "4a", 0, 0, 0.25], ["Sn", "8h", 0.3857, 0.8857, 0]], "relaxed_in": "r²SCAN", "starting_structure": "a calculated one from the Materials Project"}, "values": {"formation_energy_with_its_atom_put_in_its_element_eV": 1.73, "the_same_with_no_atom_moved_eV": 2.36, "element_as": "bcc Ba (space group Im-3m)", "change_of_net_moment_muB": null}, "ground_state": {"method": "r²SCAN", "program": "dft", "energy_above_hull_meV_per_atom": 16, "magnetic_order": "none"}, "notes_on_the_results": {"notes": ["Of the sites that DFT relaxed, the cheapest is Ba1.", "Relaxing moves the nearest atoms: 6 Sn by 0.13 to 0.24 Å outwards; 8 Ba by 0.25 Å inwards on average.", "One Ba lies 9.1 Å away, about as far as the supercell reaches, yet its bond to one Sn, which is 7.7 Å from the defect, goes from 3.95 to 4.06 Å. So the distortion may be that of the defect and its copies together, and a lone one's may differ. A learned potential (PET-OMat) gave DFT its first guesses. It also pushed the atoms around this vacancy to look for other minima, and the lowest that it reached in that way led DFT to the same energy as another starting structure. Also relaxed: Ba2, 0.18 eV higher (its largest move is Ba's 0.95 Å). That comparison is only on the relaxation's coarser k-points."]}, "run_times": {"this_property": ["The learned potential PET-OMat, relaxations of a supercell with a vacancy (47 atoms, 2 defect positions): 54 s on 16 vCPUs (Intel Xeon).", "r²SCAN relaxation in a fixed cell, 5 runs (9 k-points): from 49 s (47 atoms, 6 steps) to 2.3 min (47 atoms, 8 steps) on 16 vCPUs (Intel Xeon), summing to 7.3 min.", "r²SCAN single point, 2 runs (16 atoms): 17 s (3×3×3 k-mesh) and 1.9 min (225 k-points) on 4 vCPUs (Intel Xeon).", "r²SCAN single point, 4 runs: from 18 s (47 atoms, 9 k-points) to 3.6 min (48 atoms, 75 k-points) on 16 vCPUs (Intel Xeon), summing to 6.4 min.", "Together these used 4.0 vCPU-hours.", "Its runs, timed or not, include those on the perfect crystal, but not any shared ones behind its element's energy."]}}